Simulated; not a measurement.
{"material": "amorphous SiO₂/largely crystalline HfO₂ with an oxide layer of 50% Ac and 50% Ge", "family": "dipole layers between amorphous silica and largely crystalline hafnia", "design": {"dopant": "Ge", "codopant": "Ac", "share": 50}, "added_cations_1e14_per_cm2": {"Ac": 3.63, "Ge": 3.63}, "method": "Learned potentials made this structure. NEP89 quenched the two films, and PET-MAD relaxed them, and then, with every mass set to 25 u, melted the middle of the stack at 5000 K, held it at 3200 K for 4.5 ps, cooled it to 1400 K in 9 ps and then to 100 K, and relaxed it. r²SCAN at 500 eV (PAW, Γ point, dipole correction) then relaxed it for up to 12 steps, towards 0.12 eV/Å. Atoms tagged 0 stayed where the potentials put them, and those tagged 2 moved as one body. The undoped stacks' and crystalline oxides' values were calculated beforehand in the DFT code, with the same PAW files. A threshold shift is the vacuum step of a blank, which is the same stack with a layer of HfO₂, less this stack's.", "check_against_measurements": "This method missed its check: for six elements, differences between mean shifts were 0.32 V off, where 0.25 was allowed and predicting no change gives 0.44. That supports a large change's direction, and not its size. The other quantities are unchecked. No measured shift was compared for Ac. No measured shift was compared for Ge.", "limits": "There is no silicon channel, gate metal or fixed charge, and the layer was put at the interface by hand. The potentials have no explicit long-range electrostatics. PET-MAD's energies favour large dipoles more than r²SCAN's do, so it probably exaggerates differences between layers. The slab's free faces can set its gap. The melt's height is fixed by an assumed volume for each oxide, which the added thickness mostly repeats.", "note": "This is one small glass. Its step scatters from glass to glass by 0.6 to 1.2 V, depending on the layer, so only the mean of many is a prediction. A state's shares are as the DFT code divides it among the atoms, and another division would give other shares.", "zero_of_the_shifts": "The blank only adds HfO₂ to HfO₂, which should shift nothing, yet its vacuum step lies 0.26 ± 0.05 V from that of the stack with no layer, for an unknown cause. So the zero of these shifts is unsure by about that much, and those from the blank were mostly more negative than the measured ones.", "threshold_shift_of_all_cells_V": {"mean": -0.442, "standard_error": 0.082, "cells": 124, "mean_from_the_stack_with_no_layer": -0.177}, "r2SCAN": {"vacuum_step_hafnia_less_silica_eV": -0.145, "slab_gap_eV": 2.848, "highest_filled_state_shares": {"Si": 0.0, "O": 0.94, "Hf": 0.06, "Ac": 0.0, "Ge": 0.0}, "lowest_empty_state_shares": {"Si": 0.14, "O": 0.57, "Hf": 0.01, "Ac": 0.01, "Ge": 0.28}, "threshold_shift_V": -1.015, "largest_force_left_eV_per_angstrom": 0.092, "dopants": {"Ac": {"effective_coordination_number": 6.95, "oxygen_bond_angstrom": 2.616, "share_of_its_oxygens_on_Si": 0.38, "share_of_its_oxygens_on_Hf": 0.76}, "Ge": {"effective_coordination_number": 4.24, "oxygen_bond_angstrom": 1.789, "share_of_its_oxygens_on_Si": 0.41, "share_of_its_oxygens_on_Hf": 0.53}}, "Si_O_Si_bridges": 41, "oxygens_on_one_Si": 14, "O_O_bonds": 0}, "structure_from_the_learned_potentials": {"cell_angstrom": [10.5, 10.5, 30.0], "elements": "Si Si O O Si O Si O Si Si O O O O O O Si O O Si O O Si O O O O O Si O O O O Si O O Si Si O O Si O Si Si O O Si Si O O O O O O Si O O O O O O O Si O O Si O Si Si O O Si O O O O O O Hf O Hf O O O Hf O O O O O O O Hf O O Hf O O O Hf O Hf Hf Hf Hf O Hf O Hf Hf O Hf O O O O O Hf O O Hf Hf O O Hf Hf O O O O O O O O O Hf Hf O O O Hf O Hf Hf O O O Ac Ge O O Ac Ge O O Ge O O Ac O O O Ge O Ac O", "tags": "0101000011100001110111100100111111100110000111000101011000111001111011102221111221112111112212221111212212212112212121122121211112111222112111121111111111111111111111", "positions_angstrom": [[4.026, 0.804, 6.281], [7.29, 3.937, 11.308], [7.85, 9.579, 5.435], [8.256, 7.081, 9.735], [6.425, 9.243, 6.193], [7.815, 1.216, 8.649], [9.622, 6.257, 6.11], [5.628, 2.714, 8.928], [4.466, 7.284, 10.978], [10.287, 3.98, 11.495], [1.398, 7.504, 12.152], [0.784, 2.546, 5.59], [5.471, 4.987, 5.642], [0.204, 5.222, 5.41], [9.85, 6.064, 7.729], [5.563, 6.963, 9.85], [6.551, 1.641, 9.674], [2.294, 0.057, 10.107], [6.724, 6.075, 7.702], [6.91, 6.269, 9.291], [10.388, 4.25, 9.876], [2.943, 2.217, 9.189], [1.719, 4.787, 13.583], [9.876, 7.841, 5.763], [8.093, 5.905, 5.601], [4.181, 2.37, 11.848], [2.8, 4.302, 5.53], [1.184, 4.244, 7.603], [9.077, 8.25, 10.521], [5.139, 8.43, 11.92], [1.418, 6.238, 9.489], [0.149, 2.544, 12.294], [9.39, 6.084, 14.434], [4.132, 3.383, 9.01], [3.931, 4.396, 10.233], [3.598, 0.368, 7.815], [8.024, 10.09, 8.559], [1.525, 7.508, 10.516], [4.105, 6.106, 12.031], [4.524, 2.376, 6.125], [1.084, 0.961, 5.893], [5.212, 10.276, 5.809], [9.383, 9.387, 6.005], [0.479, 2.229, 13.895], [0.17, 8.335, 10.095], [6.977, 1.118, 15.028], [1.238, 4.073, 5.991], [2.177, 0.593, 8.603], [4.113, 4.438, 7.782], [8.455, 2.051, 17.062], [6.049, 7.687, 5.794], [3.097, 7.899, 10.303], [2.629, 0.649, 5.413], [8.334, 9.617, 10.054], [8.176, 2.086, 15.447], [6.734, 9.429, 7.795], [9.28, 9.691, 7.61], [1.032, 0.646, 7.481], [7.272, 2.359, 10.941], [0.886, 4.96, 12.204], [0.703, 8.499, 14.504], [10.432, 10.447, 5.312], [4.257, 4.004, 6.225], [9.691, 1.696, 14.78], [6.088, 4.253, 12.388], [1.844, 7.7, 13.69], [8.006, 3.623, 15.007], [0.467, 5.274, 8.623], [4.385, 9.27, 13.053], [8.956, 8.144, 12.109], [3.283, 8.394, 13.886], [6.55, 6.152, 6.108], [5.475, 9.847, 23.876], [7.941, 8.428, 22.534], [2.926, 9.971, 23.989], [1.632, 10.111, 20.287], [3.814, 3.288, 16.37], [9.47, 5.751, 18.882], [0.639, 1.431, 19.692], [10.448, 9.998, 24.032], [9.777, 1.424, 23.679], [8.744, 4.296, 11.943], [0.128, 8.364, 21.896], [1.756, 1.43, 17.997], [9.544, 4.762, 23.547], [5.844, 6.852, 18.088], [3.4, 6.741, 19.095], [4.21, 4.064, 19.071], [7.018, 10.04, 20.233], [0.154, 4.52, 21.813], [3.037, 6.628, 23.917], [7.965, 4.576, 22.363], [6.791, 9.553, 15.539], [0.54, 3.087, 23.826], [8.41, 6.454, 24.007], [6.697, 10.032, 22.306], [6.162, 6.674, 20.732], [4.255, 9.341, 18.956], [5.419, 4.323, 21.942], [3.674, 2.274, 17.97], [5.505, 1.372, 22.071], [5.933, 8.323, 19.688], [4.18, 8.31, 23.428], [1.87, 3.083, 22.3], [7.382, 5.555, 14.873], [2.693, 8.337, 22.013], [1.582, 10.034, 22.383], [1.237, 6.643, 20.297], [4.232, 1.124, 23.68], [2.264, 8.41, 19.252], [2.491, 8.857, 17.188], [9.602, 8.103, 23.584], [0.35, 6.514, 23.888], [5.188, 8.749, 21.645], [2.77, 4.876, 22.073], [0.402, 8.404, 18.483], [5.758, 1.814, 24.688], [5.86, 3.389, 20.195], [7.187, 4.689, 19.28], [8.628, 3.034, 24.388], [6.906, 6.402, 22.49], [8.981, 4.349, 20.407], [8.016, 0.944, 22.958], [2.029, 3.02, 20.226], [4.3, 5.011, 23.582], [9.203, 7.954, 14.04], [8.859, 9.448, 15.446], [8.903, 6.364, 21.284], [10.102, 3.185, 19.23], [3.456, 3.088, 23.751], [0.194, 1.328, 21.88], [5.078, 8.489, 16.199], [7.704, 2.55, 20.399], [5.528, 6.84, 23.864], [2.71, 1.219, 22.159], [1.663, 6.538, 22.319], [7.587, 0.916, 18.779], [9.582, 0.44, 18.913], [5.988, 4.367, 24.368], [3.548, 10.481, 12.356], [2.435, 4.998, 19.538], [4.108, 0.688, 16.661], [9.759, 7.528, 19.952], [6.817, 2.881, 23.449], [1.781, 4.851, 17.747], [8.01, 5.704, 16.767], [7.239, 7.671, 14.604], [4.02, 5.989, 16.606], [3.81, 0.916, 10.861], [5.553, 1.866, 18.853], [5.492, 5.301, 15.085], [4.179, 1.842, 14.403], [4.136, 9.531, 17.186], [1.696, 1.284, 14.315], [5.365, 10.02, 14.066], [4.322, 4.323, 11.928], [3.177, 4.08, 13.344], [6.853, 10.1, 17.48], [10.091, 4.252, 16.951], [7.063, 4.813, 9.98], [7.957, 7.815, 19.035], [1.972, 6.187, 14.376], [7.454, 6.206, 18.35], [5.436, 0.515, 10.181], [0.384, 10.139, 16.554], [0.864, 3.754, 14.538]]}, "structure_after_r2SCAN": {"cell_angstrom": [10.5, 10.5, 30.0], "elements": "Si Si O O Si O Si O Si Si O O O O O O Si O O Si O O Si O O O O O Si O O O O Si O O Si Si O O Si O Si Si O O Si Si O O O O O O Si O O O O O O O Si O O Si O Si Si O O Si O O O O O O Hf O Hf O O O Hf O O O O O O O Hf O O Hf O O O Hf O Hf Hf Hf Hf O Hf O Hf Hf O Hf O O O O O Hf O O Hf Hf O O Hf Hf O O O O O O O O O Hf Hf O O O Hf O Hf Hf O O O Ac Ge O O Ac Ge O O Ge O O Ac O O O Ge O Ac O", "tags": "0101000011100001110111100100111111100110000111000101011000111001111011102221111221112111112212221111212212212112212121122121211112111222112111121111111111111111111111", "positions_angstrom": [[4.026, 0.804, 6.281], [7.247, 3.968, 11.293], [7.85, 9.579, 5.435], [8.272, 7.074, 9.684], [6.425, 9.243, 6.193], [7.815, 1.216, 8.649], [9.622, 6.257, 6.11], [5.628, 2.714, 8.928], [4.448, 7.358, 10.885], [10.22, 4.031, 11.454], [1.455, 7.555, 12.033], [0.784, 2.546, 5.59], [5.471, 4.987, 5.642], [0.204, 5.222, 5.41], [9.85, 6.064, 7.729], [5.585, 7.038, 9.801], [6.548, 1.644, 9.68], [2.294, 0.074, 10.1], [6.724, 6.075, 7.702], [6.909, 6.289, 9.281], [10.334, 4.271, 9.835], [2.898, 2.236, 9.109], [1.657, 4.84, 13.486], [9.876, 7.841, 5.763], [8.093, 5.905, 5.601], [4.199, 2.411, 11.745], [2.8, 4.302, 5.53], [1.184, 4.244, 7.603], [9.102, 8.232, 10.477], [5.064, 8.525, 11.827], [1.436, 6.231, 9.455], [0.074, 2.595, 12.23], [9.331, 6.13, 14.599], [4.112, 3.369, 8.997], [3.871, 4.422, 10.177], [3.598, 0.368, 7.815], [8.024, 10.09, 8.559], [1.544, 7.547, 10.414], [4.096, 6.178, 11.931], [4.524, 2.376, 6.125], [1.084, 0.961, 5.893], [5.212, 10.276, 5.809], [9.383, 9.387, 6.005], [0.401, 2.288, 13.836], [0.176, 8.347, 9.987], [6.921, 1.166, 14.88], [1.238, 4.073, 5.991], [2.177, 0.593, 8.603], [4.113, 4.438, 7.782], [8.205, 2.278, 16.93], [6.049, 7.687, 5.794], [3.103, 7.944, 10.14], [2.629, 0.649, 5.413], [8.336, 9.604, 10.049], [8.042, 2.217, 15.313], [6.734, 9.429, 7.795], [9.28, 9.691, 7.61], [1.032, 0.646, 7.481], [7.265, 2.389, 10.934], [0.797, 5.046, 12.133], [0.635, 8.543, 14.359], [10.432, 10.447, 5.312], [4.257, 4.004, 6.225], [9.597, 1.831, 14.744], [6.036, 4.302, 12.352], [1.802, 7.755, 13.589], [7.842, 3.706, 14.749], [0.467, 5.274, 8.623], [4.323, 9.32, 13.0], [9.028, 8.043, 12.051], [3.244, 8.424, 13.826], [6.55, 6.152, 6.108], [5.29, 9.996, 23.69], [7.756, 8.577, 22.348], [2.74, 10.12, 23.804], [1.46, 10.259, 20.114], [3.652, 3.388, 16.233], [9.228, 5.907, 18.702], [0.451, 1.582, 19.508], [10.263, 10.148, 23.847], [9.592, 1.573, 23.494], [8.689, 4.38, 11.909], [-0.046, 8.525, 21.717], [1.578, 1.555, 17.832], [9.358, 4.911, 23.361], [5.655, 7.022, 17.951], [3.241, 6.85, 19.023], [4.013, 4.183, 18.91], [6.872, 10.201, 20.067], [-0.028, 4.634, 21.63], [2.851, 6.777, 23.731], [7.78, 4.725, 22.177], [6.718, 9.616, 15.426], [0.355, 3.236, 23.64], [8.224, 6.603, 23.822], [6.511, 10.181, 22.121], [6.075, 6.871, 20.532], [4.088, 9.486, 18.803], [5.231, 4.508, 21.754], [3.496, 2.391, 17.823], [5.319, 1.521, 21.885], [5.79, 8.509, 19.5], [3.995, 8.46, 23.242], [1.684, 3.232, 22.115], [7.143, 5.624, 14.719], [2.507, 8.486, 21.828], [1.396, 10.183, 22.197], [1.023, 6.754, 20.124], [4.046, 1.273, 23.495], [2.114, 8.533, 19.124], [2.391, 8.885, 17.032], [9.417, 8.252, 23.399], [0.164, 6.663, 23.703], [5.0, 8.894, 21.46], [2.585, 5.025, 21.887], [0.272, 8.529, 18.338], [5.572, 1.964, 24.502], [5.664, 3.527, 20.018], [6.971, 4.84, 19.16], [8.442, 3.183, 24.203], [6.721, 6.552, 22.304], [8.809, 4.493, 20.223], [7.83, 1.093, 22.773], [1.864, 3.144, 20.054], [4.114, 5.16, 23.396], [9.13, 7.947, 14.016], [8.768, 9.459, 15.349], [8.795, 6.518, 21.149], [9.948, 3.354, 19.064], [3.271, 3.237, 23.565], [0.01, 1.48, 21.696], [4.976, 8.591, 16.044], [7.53, 2.694, 20.217], [5.343, 6.989, 23.678], [2.525, 1.368, 21.973], [1.478, 6.687, 22.133], [7.423, 1.096, 18.605], [9.411, 0.6, 18.713], [5.803, 4.516, 24.182], [3.464, 10.539, 12.343], [2.226, 5.129, 19.383], [3.925, 0.773, 16.529], [9.57, 7.695, 19.77], [6.632, 3.03, 23.263], [1.615, 5.036, 17.578], [7.661, 5.717, 16.633], [7.123, 7.708, 14.404], [3.838, 6.12, 16.522], [3.816, 0.923, 10.859], [5.387, 2.0, 18.68], [5.291, 5.339, 14.925], [4.19, 1.944, 14.325], [4.012, 9.614, 17.025], [1.58, 1.308, 14.253], [5.324, 10.087, 13.96], [4.282, 4.395, 11.858], [3.087, 4.118, 13.192], [6.672, 10.237, 17.34], [9.899, 4.483, 16.718], [7.009, 4.832, 9.961], [7.801, 7.979, 18.811], [1.912, 6.24, 14.266], [7.248, 6.341, 18.218], [5.442, 0.512, 10.18], [0.338, 10.269, 16.366], [0.807, 3.814, 14.438]]}, "run_times": ["melt and quench of 2 cells with the learned potential PET-MAD, 64 runs (166 atoms): 2,563 to 6,130 s each on 4 vCPUs (AMD EPYC, Intel Xeon).", "r²SCAN relaxation, 128 runs (166 atoms): 280 to 3,673 s each on 16 vCPUs (AMD EPYC, Intel Xeon).", "HSE06 single point, 4 runs (166 atoms): 729 to 1,142 s each on 16 vCPUs (AMD EPYC)."]}